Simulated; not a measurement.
{"series": "A free film of TiO2, about 1.5 nm thick, at its crystal's own lattice, bare", "what_changes": "the phase and its face", "about": "These values are gathered from the members' own records, and the series may have further members that aren't given here. A pair of members is compared in the methods that have both. The methods disagree on it if two put it in opposite orders, each by more than any stated margin, and it's otherwise too close to tell if one is within that margin. Signs are counted likewise. A percentage is null where the mean size is within the margin. Agreement between methods doesn't show that they're right.", "quantities": [{"quantity": "the mean surface energy of its two faces, in J/m²", "methods_and_checks": ["Single points, in VASP unless another code is named, on r²SCAN+rVV10 structures that the learned potential PET-MAD searched, at 0 K with static nuclei. One-shot HSE06 is HSE06's energy and levels on r²SCAN+rVV10's orbitals, without self-consistency. r²SCAN+rVV10's bare surface energies, as means over Wulff shapes, against 17 measured on oxides, nearly all by calorimetry on powders: 28% off on average (our mark is 25%), and 7 are too large in size; the changes between them are 79% off (mark 50%), and 37 of 49 go the right way. This missed our marks. The measurements disagree too: monoclinic ZrO2 has 3.45 J/m² by its heat of solution (Radha et al., 2009), and 1.93 by that of adsorbing water (Drazin and Castro, 2015). r²SCAN+rVV10's shifts of the outer atoms, against 18 from diffraction on TiO2, Al2O3, MgO and ZnO: 64% off on average (our mark is 40%), and 12 are too large in size; 16 of 18 have the right sign. This missed our marks. A search with twice the effort, from another seed, found a lower form, by over 0.02 J/m², in 0 of 40 bare films that keep their phase. The largest gain was 0.00 J/m², or 0% of their mean surface energy. The records give the forms so found, but a film with no such start may have missed as much."], "members": [{"member": "anatase (I4₁/amd), (001) with 6 layers (1.4 nm)", "r²SCAN+rVV10": 1.359, "r²SCAN": 1.178, "PBEsol": 1.1, "LDA": 1.328, "one-shot HSE06": 1.085, "HSE06": 1.096}, {"member": "anatase (I4₁/amd), (100) with 8 layers (1.5 nm)", "r²SCAN+rVV10": 0.969, "r²SCAN": 0.783, "PBEsol": 0.693, "LDA": 0.907, "one-shot HSE06": 0.688}, {"member": "anatase (I4₁/amd), (101) with 4 layers (1.4 nm)", "r²SCAN+rVV10": 0.844, "r²SCAN": 0.667, "PBEsol": 0.584, "LDA": 0.782, "one-shot HSE06": 0.575, "HSE06": 0.587}, {"member": "anatase (I4₁/amd), (110) with 12 layers (1.6 nm)", "r²SCAN+rVV10": 1.517, "r²SCAN": 1.327, "PBEsol": 1.193, "LDA": 1.422, "one-shot HSE06": 1.216, "HSE06": 1.229}, {"member": "anatase (I4₁/amd), (112) with 6 layers (1.4 nm)", "r²SCAN+rVV10": 1.18, "r²SCAN": 0.989, "PBEsol": 0.878, "LDA": 1.089, "one-shot HSE06": 0.859, "HSE06": 0.872}, {"member": "brookite (Pbca), (001) with 6 layers (1.5 nm)", "note": "It lies on another cut of the crystal than the one that breaks the fewest bonds, on which it ended higher or left its phase. Like films may lie on either cut, and a difference between them can be mainly due to that.", "r²SCAN+rVV10": 1.314, "r²SCAN": 1.03, "PBEsol": 0.91, "LDA": 1.216, "one-shot HSE06": 0.79}, {"member": "brookite (Pbca), (010) with 6 layers (1.6 nm)", "r²SCAN+rVV10": 1.282, "r²SCAN": 1.061, "PBEsol": 0.95, "LDA": 1.192, "one-shot HSE06": 0.908}, {"member": "brookite (Pbca), (100) with 6 layers (1.4 nm)", "r²SCAN+rVV10": 1.373, "r²SCAN": 1.153, "PBEsol": 1.009, "LDA": 1.21, "one-shot HSE06": 0.974, "HSE06": 0.983}, {"member": "brookite (Pbca), (111) with 4 layers (1.4 nm)", "r²SCAN+rVV10": 1.216, "r²SCAN": 0.997, "PBEsol": 0.892, "LDA": 1.117, "one-shot HSE06": 0.866}, {"member": "brookite (Pbca), (210) with 4 layers (1.4 nm)", "r²SCAN+rVV10": 1.108, "r²SCAN": 0.905, "PBEsol": 0.789, "LDA": 0.965, "one-shot HSE06": 0.765}, {"member": "rutile (P4₂/mnm), (001) with 10 layers (1.5 nm)", "r²SCAN+rVV10": 1.669, "r²SCAN": 1.435, "PBEsol": 1.312, "LDA": 1.588, "one-shot HSE06": 1.315, "PBEsol in Quantum ESPRESSO": 1.345}, {"member": "rutile (P4₂/mnm), (100) with 6 layers (1.4 nm)", "r²SCAN+rVV10": 1.164, "r²SCAN": 0.92, "PBEsol": 0.813, "LDA": 1.073, "one-shot HSE06": 0.752, "HSE06": 0.764}, {"member": "rutile (P4₂/mnm), (101) with 6 layers (1.5 nm)", "r²SCAN+rVV10": 1.463, "r²SCAN": 1.239, "PBEsol": 1.128, "LDA": 1.364, "one-shot HSE06": 1.104, "HSE06": 1.116}, {"member": "rutile (P4₂/mnm), (110) with 4 layers (1.3 nm)", "r²SCAN+rVV10": 0.834, "r²SCAN": 0.597, "PBEsol": 0.523, "LDA": 0.771, "one-shot HSE06": 0.463, "HSE06": 0.478}, {"member": "α-PbO₂-type (Pbcn), (001) with 6 layers (1.5 nm)", "r²SCAN+rVV10": 1.544, "r²SCAN": 1.306, "PBEsol": 1.196, "LDA": 1.443, "one-shot HSE06": 1.159, "HSE06": 1.166}, {"member": "α-PbO₂-type (Pbcn), (100) with 6 layers (1.4 nm)", "r²SCAN+rVV10": 1.725, "r²SCAN": 1.478, "PBEsol": 1.299, "LDA": 1.511, "one-shot HSE06": 1.283}, {"member": "α-PbO₂-type (Pbcn), (110) with 4 layers (1.4 nm)", "r²SCAN+rVV10": 1.393, "r²SCAN": 1.171, "PBEsol": 1.025, "LDA": 1.188, "one-shot HSE06": 1.001}], "agreement": {"margin": 0.02, "all methods": {"on_each_member's_sign": {"agree": 17, "disagree": 0}, "on_each_pair's_order": {"agree": 119, "disagree": 8, "too_close_to_tell": 9}}, "r²SCAN against r²SCAN+rVV10": {"on_each_member's_sign": {"agree": 17, "disagree": 0}, "on_each_pair's_order": {"agree": 127, "disagree": 2, "too_close_to_tell": 7}, "mean_difference": -0.219, "mean_absolute_difference_as_percent_of_the_mean_size": 16.9, "mean_absolute_difference_in_changes_between_members_as_percent_of_their_mean_size": 10.6}, "PBEsol against r²SCAN+rVV10": {"on_each_member's_sign": {"agree": 17, "disagree": 0}, "on_each_pair's_order": {"agree": 126, "disagree": 2, "too_close_to_tell": 8}, "mean_difference": -0.333, "mean_absolute_difference_as_percent_of_the_mean_size": 25.8, "mean_absolute_difference_in_changes_between_members_as_percent_of_their_mean_size": 17.2}, "LDA against r²SCAN+rVV10": {"on_each_member's_sign": {"agree": 17, "disagree": 0}, "on_each_pair's_order": {"agree": 126, "disagree": 3, "too_close_to_tell": 7}, "mean_difference": -0.105, "mean_absolute_difference_as_percent_of_the_mean_size": 8.1, "mean_absolute_difference_in_changes_between_members_as_percent_of_their_mean_size": 17.5}, "one-shot HSE06 against r²SCAN+rVV10": {"on_each_member's_sign": {"agree": 17, "disagree": 0}, "on_each_pair's_order": {"agree": 123, "disagree": 6, "too_close_to_tell": 7}, "mean_difference": -0.362, "mean_absolute_difference_as_percent_of_the_mean_size": 28.0, "mean_absolute_difference_in_changes_between_members_as_percent_of_their_mean_size": 24.1}, "HSE06 against r²SCAN+rVV10": {"on_each_member's_sign": {"agree": 9, "disagree": 0}, "on_each_pair's_order": {"agree": 31, "disagree": 1, "too_close_to_tell": 4}, "mean_difference": -0.332, "mean_absolute_difference_as_percent_of_the_mean_size": 26.5, "mean_absolute_difference_in_changes_between_members_as_percent_of_their_mean_size": 20.9}}}, {"quantity": "the film's energy over the compound's usual crystal, in meV per cation", "methods_and_checks": ["Single points, in VASP unless another code is named, on r²SCAN+rVV10 structures that the learned potential PET-MAD searched, at 0 K with static nuclei. One-shot HSE06 is HSE06's energy and levels on r²SCAN+rVV10's orbitals, without self-consistency. r²SCAN+rVV10's bare surface energies, as means over Wulff shapes, against 17 measured on oxides, nearly all by calorimetry on powders: 28% off on average (our mark is 25%), and 7 are too large in size; the changes between them are 79% off (mark 50%), and 37 of 49 go the right way. This missed our marks. The measurements disagree too: monoclinic ZrO2 has 3.45 J/m² by its heat of solution (Radha et al., 2009), and 1.93 by that of adsorbing water (Drazin and Castro, 2015). r²SCAN+rVV10's shifts of the outer atoms, against 18 from diffraction on TiO2, Al2O3, MgO and ZnO: 64% off on average (our mark is 40%), and 12 are too large in size; 16 of 18 have the right sign. This missed our marks. A search with twice the effort, from another seed, found a lower form, by over 0.02 J/m², in 0 of 40 bare films that keep their phase. The largest gain was 0.00 J/m², or 0% of their mean surface energy. The records give the forms so found, but a film with no such start may have missed as much."], "members": [{"member": "anatase (I4₁/amd), (001) with 6 layers (1.4 nm)", "r²SCAN+rVV10": 398.6, "r²SCAN": 306.6, "PBEsol": 262.6, "LDA": 357.9, "one-shot HSE06": 231.0, "HSE06": 233.2}, {"member": "anatase (I4₁/amd), (100) with 8 layers (1.5 nm)", "r²SCAN+rVV10": 267.6, "r²SCAN": 177.3, "PBEsol": 130.9, "LDA": 218.6, "one-shot HSE06": 102.6}, {"member": "anatase (I4₁/amd), (101) with 4 layers (1.4 nm)", "r²SCAN+rVV10": 250.4, "r²SCAN": 158.7, "PBEsol": 113.0, "LDA": 200.2, "one-shot HSE06": 83.2, "HSE06": 85.6}, {"member": "anatase (I4₁/amd), (110) with 12 layers (1.6 nm)", "r²SCAN+rVV10": 397.1, "r²SCAN": 308.7, "PBEsol": 252.2, "LDA": 340.3, "one-shot HSE06": 231.4, "HSE06": 233.5}, {"member": "anatase (I4₁/amd), (112) with 6 layers (1.4 nm)", "r²SCAN+rVV10": 353.7, "r²SCAN": 257.5, "PBEsol": 202.7, "LDA": 294.4, "one-shot HSE06": 169.9, "HSE06": 172.8}, {"member": "brookite (Pbca), (001) with 6 layers (1.5 nm)", "note": "It lies on another cut of the crystal than the one that breaks the fewest bonds, on which it ended higher or left its phase. Like films may lie on either cut, and a difference between them can be mainly due to that.", "r²SCAN+rVV10": 325.1, "r²SCAN": 238.6, "PBEsol": 194.1, "LDA": 283.8, "one-shot HSE06": 162.4}, {"member": "brookite (Pbca), (010) with 6 layers (1.6 nm)", "r²SCAN+rVV10": 297.4, "r²SCAN": 230.5, "PBEsol": 190.1, "LDA": 259.4, "one-shot HSE06": 179.0}, {"member": "brookite (Pbca), (100) with 6 layers (1.4 nm)", "r²SCAN+rVV10": 382.3, "r²SCAN": 305.6, "PBEsol": 250.6, "LDA": 319.1, "one-shot HSE06": 239.7, "HSE06": 243.5}, {"member": "brookite (Pbca), (111) with 4 layers (1.4 nm)", "r²SCAN+rVV10": 335.0, "r²SCAN": 259.0, "PBEsol": 215.3, "LDA": 290.7, "one-shot HSE06": 207.2}, {"member": "brookite (Pbca), (210) with 4 layers (1.4 nm)", "r²SCAN+rVV10": 299.4, "r²SCAN": 228.7, "PBEsol": 182.4, "LDA": 242.8, "one-shot HSE06": 174.9}, {"member": "rutile (P4₂/mnm), (001) with 10 layers (1.5 nm)", "r²SCAN+rVV10": 437.9, "r²SCAN": 376.3, "PBEsol": 344.2, "LDA": 416.6, "one-shot HSE06": 345.0}, {"member": "rutile (P4₂/mnm), (100) with 6 layers (1.4 nm)", "r²SCAN+rVV10": 327.5, "r²SCAN": 258.9, "PBEsol": 228.8, "LDA": 301.9, "one-shot HSE06": 211.5, "HSE06": 215.0}, {"member": "rutile (P4₂/mnm), (101) with 6 layers (1.5 nm)", "r²SCAN+rVV10": 380.2, "r²SCAN": 322.0, "PBEsol": 293.3, "LDA": 354.5, "one-shot HSE06": 287.0, "HSE06": 290.2}, {"member": "rutile (P4₂/mnm), (110) with 4 layers (1.3 nm)", "r²SCAN+rVV10": 248.9, "r²SCAN": 178.2, "PBEsol": 156.2, "LDA": 230.0, "one-shot HSE06": 138.1, "HSE06": 142.5}, {"member": "α-PbO₂-type (Pbcn), (001) with 6 layers (1.5 nm)", "r²SCAN+rVV10": 373.7, "r²SCAN": 319.1, "PBEsol": 287.1, "LDA": 345.9, "one-shot HSE06": 291.9, "HSE06": 295.6}, {"member": "α-PbO₂-type (Pbcn), (100) with 6 layers (1.4 nm)", "r²SCAN+rVV10": 455.3, "r²SCAN": 393.4, "PBEsol": 340.0, "LDA": 394.0, "one-shot HSE06": 349.6}, {"member": "α-PbO₂-type (Pbcn), (110) with 4 layers (1.4 nm)", "r²SCAN+rVV10": 351.7, "r²SCAN": 298.5, "PBEsol": 255.5, "LDA": 294.5, "one-shot HSE06": 263.1}], "agreement": {"margin": 3.0, "all methods": {"on_each_member's_sign": {"agree": 17, "disagree": 0}, "on_each_pair's_order": {"agree": 109, "disagree": 21, "too_close_to_tell": 6}}, "r²SCAN against r²SCAN+rVV10": {"on_each_member's_sign": {"agree": 17, "disagree": 0}, "on_each_pair's_order": {"agree": 119, "disagree": 5, "too_close_to_tell": 12}, "mean_difference": -74.4, "mean_absolute_difference_as_percent_of_the_mean_size": 21.5, "mean_absolute_difference_in_changes_between_members_as_percent_of_their_mean_size": 23.4}, "PBEsol against r²SCAN+rVV10": {"on_each_member's_sign": {"agree": 17, "disagree": 0}, "on_each_pair's_order": {"agree": 117, "disagree": 12, "too_close_to_tell": 7}, "mean_difference": -117.0, "mean_absolute_difference_as_percent_of_the_mean_size": 33.7, "mean_absolute_difference_in_changes_between_members_as_percent_of_their_mean_size": 35.3}, "LDA against r²SCAN+rVV10": {"on_each_member's_sign": {"agree": 17, "disagree": 0}, "on_each_pair's_order": {"agree": 122, "disagree": 8, "too_close_to_tell": 6}, "mean_difference": -43.4, "mean_absolute_difference_as_percent_of_the_mean_size": 12.5, "mean_absolute_difference_in_changes_between_members_as_percent_of_their_mean_size": 24.6}, "one-shot HSE06 against r²SCAN+rVV10": {"on_each_member's_sign": {"agree": 17, "disagree": 0}, "on_each_pair's_order": {"agree": 111, "disagree": 19, "too_close_to_tell": 6}, "mean_difference": -130.0, "mean_absolute_difference_as_percent_of_the_mean_size": 37.6, "mean_absolute_difference_in_changes_between_members_as_percent_of_their_mean_size": 54.2}, "HSE06 against r²SCAN+rVV10": {"on_each_member's_sign": {"agree": 9, "disagree": 0}, "on_each_pair's_order": {"agree": 24, "disagree": 9, "too_close_to_tell": 3}, "mean_difference": -133.0, "mean_absolute_difference_as_percent_of_the_mean_size": 38.6, "mean_absolute_difference_in_changes_between_members_as_percent_of_their_mean_size": 68.5}}}, {"quantity": "the film's gap, in eV", "methods_and_checks": ["Single points, in VASP unless another code is named, on r²SCAN+rVV10 structures that the learned potential PET-MAD searched, at 0 K with static nuclei. One-shot HSE06 is HSE06's energy and levels on r²SCAN+rVV10's orbitals, without self-consistency. The crystals' ionisation energies in HSE06, one-shot or self-consistent, against 9 from photoemission on oxides and GaN: 7% off on average (our mark is 10%), and 3 are too large in size; the changes between them are 71% off (mark 50%), and 24 of 27 go the right way. This missed our marks. A search with twice the effort, from another seed, found a lower form, by over 0.02 J/m², in 0 of 40 bare films that keep their phase. The largest gain was 0.00 J/m², or 0% of their mean surface energy. The records give the forms so found, but a film with no such start may have missed as much. One-shot gaps are wider than self-consistent ones by 10% in TiO2, 32% in CeO2, and within 5% of them in our other compounds that had both."], "members": [{"member": "anatase (I4₁/amd), (001) with 6 layers (1.4 nm)", "r²SCAN+rVV10": 2.2, "one-shot HSE06": 3.73, "HSE06": 3.32}, {"member": "anatase (I4₁/amd), (100) with 8 layers (1.5 nm)", "r²SCAN+rVV10": 2.62, "one-shot HSE06": 4.14}, {"member": "anatase (I4₁/amd), (101) with 4 layers (1.4 nm)", "r²SCAN+rVV10": 2.74, "one-shot HSE06": 4.26, "HSE06": 3.88}, {"member": "anatase (I4₁/amd), (110) with 12 layers (1.6 nm)", "r²SCAN+rVV10": 2.72, "one-shot HSE06": 4.26, "HSE06": 3.87}, {"member": "anatase (I4₁/amd), (112) with 6 layers (1.4 nm)", "r²SCAN+rVV10": 2.71, "one-shot HSE06": 4.22, "HSE06": 3.84}, {"member": "brookite (Pbca), (001) with 6 layers (1.5 nm)", "note": "It lies on another cut of the crystal than the one that breaks the fewest bonds, on which it ended higher or left its phase. Like films may lie on either cut, and a difference between them can be mainly due to that.", "r²SCAN+rVV10": 2.52, "one-shot HSE06": 4.08}, {"member": "brookite (Pbca), (010) with 6 layers (1.6 nm)", "r²SCAN+rVV10": 3.09, "one-shot HSE06": 4.62}, {"member": "brookite (Pbca), (100) with 6 layers (1.4 nm)", "r²SCAN+rVV10": 2.72, "one-shot HSE06": 4.27, "HSE06": 3.88}, {"member": "brookite (Pbca), (111) with 4 layers (1.4 nm)", "r²SCAN+rVV10": 2.88, "one-shot HSE06": 4.42}, {"member": "brookite (Pbca), (210) with 4 layers (1.4 nm)", "r²SCAN+rVV10": 2.73, "one-shot HSE06": 4.26}, {"member": "rutile (P4₂/mnm), (001) with 10 layers (1.5 nm)", "r²SCAN+rVV10": 2.59, "one-shot HSE06": 4.15}, {"member": "rutile (P4₂/mnm), (100) with 6 layers (1.4 nm)", "r²SCAN+rVV10": 2.56, "one-shot HSE06": 4.17, "HSE06": 3.75}, {"member": "rutile (P4₂/mnm), (101) with 6 layers (1.5 nm)", "r²SCAN+rVV10": 2.4, "one-shot HSE06": 4.0, "HSE06": 3.59}, {"member": "rutile (P4₂/mnm), (110) with 4 layers (1.3 nm)", "r²SCAN+rVV10": 2.47, "one-shot HSE06": 4.07, "HSE06": 3.65}, {"member": "α-PbO₂-type (Pbcn), (001) with 6 layers (1.5 nm)", "r²SCAN+rVV10": 2.92, "one-shot HSE06": 4.52, "HSE06": 4.1}, {"member": "α-PbO₂-type (Pbcn), (100) with 6 layers (1.4 nm)", "r²SCAN+rVV10": 2.98, "one-shot HSE06": 4.56}, {"member": "α-PbO₂-type (Pbcn), (110) with 4 layers (1.4 nm)", "r²SCAN+rVV10": 2.99, "one-shot HSE06": 4.55}], "agreement": {"margin": 0.05, "all methods": {"on_each_member's_sign": {"agree": 17, "disagree": 0}, "on_each_pair's_order": {"agree": 116, "disagree": 0, "too_close_to_tell": 20}}, "one-shot HSE06 against r²SCAN+rVV10": {"on_each_member's_sign": {"agree": 17, "disagree": 0}, "on_each_pair's_order": {"agree": 116, "disagree": 0, "too_close_to_tell": 20}, "mean_difference": 1.56, "mean_absolute_difference_as_percent_of_the_mean_size": 57.7, "mean_absolute_difference_in_changes_between_members_as_percent_of_their_mean_size": 13.9}, "HSE06 against r²SCAN+rVV10": {"on_each_member's_sign": {"agree": 9, "disagree": 0}, "on_each_pair's_order": {"agree": 30, "disagree": 0, "too_close_to_tell": 6}, "mean_difference": 1.16, "mean_absolute_difference_as_percent_of_the_mean_size": 44.5, "mean_absolute_difference_in_changes_between_members_as_percent_of_their_mean_size": 12.5}}}, {"quantity": "the crystal's ionisation energy through the film's faces, as their mean, in eV", "methods_and_checks": ["Single points, in VASP unless another code is named, on r²SCAN+rVV10 structures that the learned potential PET-MAD searched, at 0 K with static nuclei. One-shot HSE06 is HSE06's energy and levels on r²SCAN+rVV10's orbitals, without self-consistency. The crystals' ionisation energies in HSE06, one-shot or self-consistent, against 9 from photoemission on oxides and GaN: 7% off on average (our mark is 10%), and 3 are too large in size; the changes between them are 71% off (mark 50%), and 24 of 27 go the right way. This missed our marks. A search with twice the effort, from another seed, found a lower form, by over 0.02 J/m², in 0 of 40 bare films that keep their phase. The largest gain was 0.00 J/m², or 0% of their mean surface energy. The records give the forms so found, but a film with no such start may have missed as much. One-shot gaps are wider than self-consistent ones by 10% in TiO2, 32% in CeO2, and within 5% of them in our other compounds that had both."], "members": [{"member": "anatase (I4₁/amd), (001) with 6 layers (1.4 nm)", "r²SCAN+rVV10": 7.22, "one-shot HSE06": 7.91, "HSE06": 7.92}, {"member": "anatase (I4₁/amd), (100) with 8 layers (1.5 nm)", "r²SCAN+rVV10": 7.41, "one-shot HSE06": 8.1}, {"member": "anatase (I4₁/amd), (101) with 4 layers (1.4 nm)", "r²SCAN+rVV10": 7.74, "one-shot HSE06": 8.44, "HSE06": 8.48}, {"member": "anatase (I4₁/amd), (110) with 12 layers (1.6 nm)", "r²SCAN+rVV10": 7.28, "one-shot HSE06": 7.99, "HSE06": 8.02}, {"member": "anatase (I4₁/amd), (112) with 6 layers (1.4 nm)", "r²SCAN+rVV10": 8.17, "one-shot HSE06": 8.87, "HSE06": 8.95}, {"member": "brookite (Pbca), (001) with 6 layers (1.5 nm)", "note": "It lies on another cut of the crystal than the one that breaks the fewest bonds, on which it ended higher or left its phase. Like films may lie on either cut, and a difference between them can be mainly due to that.", "r²SCAN+rVV10": 8.83, "one-shot HSE06": 9.53}, {"member": "brookite (Pbca), (010) with 6 layers (1.6 nm)", "r²SCAN+rVV10": 7.44, "one-shot HSE06": 8.12}, {"member": "brookite (Pbca), (100) with 6 layers (1.4 nm)", "r²SCAN+rVV10": 8.01, "one-shot HSE06": 8.72, "HSE06": 8.78}, {"member": "brookite (Pbca), (111) with 4 layers (1.4 nm)", "r²SCAN+rVV10": 7.57, "one-shot HSE06": 8.25}, {"member": "brookite (Pbca), (210) with 4 layers (1.4 nm)", "r²SCAN+rVV10": 7.52, "one-shot HSE06": 8.21}, {"member": "rutile (P4₂/mnm), (001) with 10 layers (1.5 nm)", "r²SCAN+rVV10": 5.96, "one-shot HSE06": 6.64}, {"member": "rutile (P4₂/mnm), (100) with 6 layers (1.4 nm)", "r²SCAN+rVV10": 7.68, "one-shot HSE06": 8.37, "HSE06": 8.44}, {"member": "rutile (P4₂/mnm), (101) with 6 layers (1.5 nm)", "r²SCAN+rVV10": 6.89, "one-shot HSE06": 7.58, "HSE06": 7.6}, {"member": "rutile (P4₂/mnm), (110) with 4 layers (1.3 nm)", "r²SCAN+rVV10": 7.47, "one-shot HSE06": 8.15, "HSE06": 8.21}, {"member": "α-PbO₂-type (Pbcn), (001) with 6 layers (1.5 nm)", "r²SCAN+rVV10": 7.44, "one-shot HSE06": 8.1, "HSE06": 8.14}, {"member": "α-PbO₂-type (Pbcn), (100) with 6 layers (1.4 nm)", "r²SCAN+rVV10": 8.17, "one-shot HSE06": 8.83}, {"member": "α-PbO₂-type (Pbcn), (110) with 4 layers (1.4 nm)", "r²SCAN+rVV10": 7.5, "one-shot HSE06": 8.16}], "agreement": {"margin": 0.05, "all methods": {"on_each_member's_sign": {"agree": 17, "disagree": 0}, "on_each_pair's_order": {"agree": 123, "disagree": 0, "too_close_to_tell": 13}}, "one-shot HSE06 against r²SCAN+rVV10": {"on_each_member's_sign": {"agree": 17, "disagree": 0}, "on_each_pair's_order": {"agree": 124, "disagree": 0, "too_close_to_tell": 12}, "mean_difference": 0.686, "mean_absolute_difference_as_percent_of_the_mean_size": 9.1, "mean_absolute_difference_in_changes_between_members_as_percent_of_their_mean_size": 2.8}, "HSE06 against r²SCAN+rVV10": {"on_each_member's_sign": {"agree": 9, "disagree": 0}, "on_each_pair's_order": {"agree": 34, "disagree": 0, "too_close_to_tell": 2}, "mean_difference": 0.738, "mean_absolute_difference_as_percent_of_the_mean_size": 9.8, "mean_absolute_difference_in_changes_between_members_as_percent_of_their_mean_size": 7.3}}}, {"quantity": "the mean surface stress, in N/m", "methods_and_checks": ["Single points, in VASP unless another code is named, on r²SCAN+rVV10 structures that the learned potential PET-MAD searched, at 0 K with static nuclei. One-shot HSE06 is HSE06's energy and levels on r²SCAN+rVV10's orbitals, without self-consistency. It hasn't been checked against measurements. A search with twice the effort, from another seed, found a lower form, by over 0.02 J/m², in 0 of 40 bare films that keep their phase. The largest gain was 0.00 J/m², or 0% of their mean surface energy. The records give the forms so found, but a film with no such start may have missed as much."], "members": [{"member": "anatase (I4₁/amd), (001) with 6 layers (1.4 nm)", "r²SCAN+rVV10": 2.71}, {"member": "anatase (I4₁/amd), (100) with 8 layers (1.5 nm)", "r²SCAN+rVV10": 1.76}, {"member": "anatase (I4₁/amd), (101) with 4 layers (1.4 nm)", "r²SCAN+rVV10": 1.32}, {"member": "anatase (I4₁/amd), (110) with 12 layers (1.6 nm)", "r²SCAN+rVV10": -0.3}, {"member": "anatase (I4₁/amd), (112) with 6 layers (1.4 nm)", "r²SCAN+rVV10": -0.75}, {"member": "brookite (Pbca), (001) with 6 layers (1.5 nm)", "note": "It lies on another cut of the crystal than the one that breaks the fewest bonds, on which it ended higher or left its phase. Like films may lie on either cut, and a difference between them can be mainly due to that.", "r²SCAN+rVV10": -1.73}, {"member": "brookite (Pbca), (010) with 6 layers (1.6 nm)", "r²SCAN+rVV10": -0.75}, {"member": "brookite (Pbca), (100) with 6 layers (1.4 nm)", "r²SCAN+rVV10": -2.82}, {"member": "brookite (Pbca), (111) with 4 layers (1.4 nm)", "r²SCAN+rVV10": 0.22}, {"member": "brookite (Pbca), (210) with 4 layers (1.4 nm)", "r²SCAN+rVV10": -1.49}, {"member": "rutile (P4₂/mnm), (001) with 10 layers (1.5 nm)", "r²SCAN+rVV10": 1.07}, {"member": "rutile (P4₂/mnm), (100) with 6 layers (1.4 nm)", "r²SCAN+rVV10": 0.06}, {"member": "rutile (P4₂/mnm), (101) with 6 layers (1.5 nm)", "r²SCAN+rVV10": 0.25}, {"member": "rutile (P4₂/mnm), (110) with 4 layers (1.3 nm)", "r²SCAN+rVV10": 1.91}, {"member": "α-PbO₂-type (Pbcn), (001) with 6 layers (1.5 nm)", "r²SCAN+rVV10": 0.46}, {"member": "α-PbO₂-type (Pbcn), (100) with 6 layers (1.4 nm)", "r²SCAN+rVV10": -3.56}, {"member": "α-PbO₂-type (Pbcn), (110) with 4 layers (1.4 nm)", "r²SCAN+rVV10": -3.58}]}]}